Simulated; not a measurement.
{"formula": "ZnAl10O16", "space_group": "R3m", "property": "surface energy and band edges", "of": {"face": "(1 0 -1 7)", "terminations": ["2 O (out of ZnO4), with 2 Al at 0.24 Å beneath it as cut", "ZnO2 (out of ZnO4), with Al at 0.50 Å beneath it as cut"]}, "method": {"name": "r²SCAN on a slab", "program": "dft"}, "notes": ["The cut isn't flat, but goes round some atoms.", "The cut breaks 15.8 Al–O (1.78 to 2.01 Å) and 2.4 Zn–O (1.93 to 1.98 Å) bonds per nm², for the two new faces together.", "The slab's two sides differ, so its energy and stress are their means, and any pair of numbers is in the order of the terminations.", "The slab is bare and stoichiometric. A learned potential (PET-OMat) chose its cut.", "The remaining notes are on the crystal's structure and ground state.", "The gap in r²SCAN is typically 20 to 30% too narrow, by our tests."], "caution": "Some of these results are doubtful; see the notes after them.", "values": {"mean_surface_energy_J_per_m2": null, "ionisation_energy_eV": null, "electron_affinity_eV": null}, "structure": {"cell": {"a": 5.656, "c": 27.116}, "sites": [["Zn", "3a", 0, 0, 0.0002], ["Al", "3a", 0, 0, 0.1185], ["Al", "3a", 0, 0, 0.3118], ["Al", "3a", 0, 0, 0.5001], ["Al", "3a", 0, 0, 0.6213], ["Al", "9b", 0.1615, 0.8385, 0.8895], ["Al", "9b", 0.1686, 0.8314, 0.3968], ["O", "3a", 0, 0, 0.1874], ["O", "3a", 0, 0, 0.4344], ["O", "3a", 0, 0, 0.6878], ["O", "3a", 0, 0, 0.9273], ["O", "9b", 0.1542, 0.8458, 0.2676], ["O", "9b", 0.165, 0.835, 0.7629], ["O", "9b", 0.166, 0.834, 0.5237], ["O", "9b", 0.1875, 0.8125, 0.0217]], "relaxed_in": "r²SCAN", "starting_structure": "a calculated one from the Materials Project", "slab": {"atoms": 162, "thickness_A": 18.2, "surface_cell": {"a": 5.66, "b": 14.84, "gamma": 101.0}}}, "ground_state": {"method": "r²SCAN", "program": "dft", "energy_above_hull_meV_per_atom": 29, "magnetic_order": "none"}, "notes_on_the_results": {"notes": ["As cut, the slab has an electric field inside, from a polar cut or from charge that passes between its sides, and it wasn't relaxed. Another termination of this face needn't have one. Such a field tilts a slab's levels, and makes its energy depend on its thickness. So its figures are unreliable, and none is given as a value."], "on_the_method": {"known_error": "None applies, since it gives no value."}}, "run_times": {"this_property": ["The learned potential PET-OMat, first guess at the structure, which DFT may not use (27 atoms): 12 s on 4 vCPUs (AMD EPYC).", "The learned potential PET-OMat, screening and relaxations of candidate slabs, 8 runs: from 11 s (at most 128 atoms) to 6.5 min (at most 128 atoms, 9 faces) on 16 vCPUs, summing to 26 min.", "r²SCAN single point, 21 runs: from 14 s (27 atoms, 88 k-points) to 9.5 min (216 atoms, 30 k-points, cell with vacuum) on 16 vCPUs (AMD EPYC), summing to 61 min.", "r²SCAN single point, 5 runs (27 atoms): from 24 s (48 k-points) to 41 s (80 k-points) on 4 vCPUs (AMD EPYC), summing to 2.5 min.", "r²SCAN relaxation in a fixed cell, 2 runs (4 k-points, cell with vacuum): 39 s (108 atoms, 5 steps) and 1.7 min (162 atoms, 6 steps) on 16 vCPUs (AMD EPYC).", "r²SCAN single point with band energies (162 atoms, 9 k-points, bands at 14 k-points, cell with vacuum): 3.2 min on 16 vCPUs (AMD EPYC).", "r²SCAN single point with band energies, 2 runs (27 atoms, bands at 1 k-point): 14 s (25 k-points) and 16 s (32 k-points) on 4 vCPUs (AMD EPYC).", "HSE06 single point with band energies (27 atoms, 25 k-points, bands at 1 k-point): 23 s on 16 vCPUs (Intel Xeon).", "HSE06 single point (108 atoms, 4 k-points, cell with vacuum): 88 min on 16 vCPUs (AMD EPYC).", "Together these used 48 vCPU-hours.", "These runs were for 7 cuts of its faces together."]}}